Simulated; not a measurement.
{"formula": "FePCl8", "space_group": "Pbcm", "property": "relaxed structure and formation energy", "method": {"name": "r²SCAN+U+rVV10 (U = 2.5 eV on Fe)", "program": "dft", "known_error": "On oxides and halides with a U in our tests, it missed measured formation enthalpies by 0.03 eV per atom and volumes by 2% on average. Its competing phases and elements may have used any of our builds. Put on one zero, their energies agreed within 0.13 meV per atom in nine of ten, but about one magnetic run in fifty ended in another state."}, "notes": ["The hull is built from a list of measured and predicted phases of these elements, in the same method. Most of those were relaxed by a learned potential and then loosely by DFT, which in a few left the potential's cell as it was.", "The energies of the metals with a U, and of O₂, F₂ and Cl₂, each have a shift that is fitted to measured formation enthalpies.", "A label such as Cl1 counts that element's sites, in the structure's order.", "The formation energy is relative to Fe's fitted energy, black P (measured enthalpies usually start from red P or else from white P, which lies higher) and Cl₂'s fitted energy.", "The relaxed crystal is itself among the listed phases, one from the Materials Project.", "In our tests on five chlorides and bromides, the gap in r²SCAN with a U was up to 1.5 eV too narrow.", "r²SCAN+U+rVV10 can choose the wrong magnetic order, or give one to a crystal that really has none."], "structure": {"cell": {"a": 5.981, "b": 13.582, "c": 13.644}, "sites": [["Fe", "4d", 0.2479, 0.0247, 0.25], ["P", "4c", 0.5453, 0.25, 0], ["Cl", "4d", 0.183, 0.1862, 0.25], ["Cl", "4d", 0.3885, 0.501, 0.25], ["Cl", "8e", 0.114, 0.5405, 0.6142], ["Cl", "8e", 0.2631, 0.7018, 0.1053], ["Cl", "8e", 0.3537, 0.144, 0.5467]], "relaxed_in": "r²SCAN+U+rVV10 (U = 2.5 eV on Fe)", "before_relaxation": {"source": "a calculated one from the Materials Project", "space_group": "Pbcm", "cell": {"a": 6.125, "b": 13.808, "c": 13.957}, "sites": [["Fe", "4d", 0.2345, 0.0229, 0.25], ["P", "4c", 0.5466, 0.25, 0], ["Cl", "4d", 0.1656, 0.1805, 0.25], ["Cl", "4d", 0.4111, 0.502, 0.25], ["Cl", "8e", 0.1044, 0.5422, 0.6184], ["Cl", "8e", 0.2684, 0.6991, 0.1012], ["Cl", "8e", 0.3618, 0.1475, 0.5498]]}}, "values": {"formation_energy_eV_per_atom": -0.892, "energy_above_hull_meV_per_atom": 0, "band_gap_eV": 2.87, "gap_is_direct": false, "least_direct_gap_eV": 2.89, "density_g_per_cm3": 2.22, "volume_Å3_per_atom": 27.71, "magnetic_order": "antiferromagnetic", "kind_of_order_is_decided_in_this_method": true, "net_moment_μB_per_formula_unit": 0.0, "dimensions_of_bonding": 0, "is_polar": false, "nearest_neighbours_Å": {"P–Cl": 1.95, "Fe–Cl": 2.2}, "neighbours": {"Fe": "4 Cl (3 at 2.20 and 1 at 2.23 Å) [FeCl₄ tetrahedron, angles 107 to 114°]", "P": "4 Cl at 1.95 Å", "Cl1, Cl2 and Cl3": "1 Fe at 2.20 to 2.23 Å", "Cl4 and Cl5": "1 P at 1.95 Å"}, "lowest_mixture_of_other_formulas": [{"formula": "PCl5", "space_group": "C2/m", "share_of_atoms": 0.6, "formation_energy_eV_per_atom": -0.732, "structure_is_from": "the Materials Project"}, {"formula": "FeCl3", "space_group": "R-3", "share_of_atoms": 0.4, "formation_energy_eV_per_atom": -1.054, "structure_is_from": "the Materials Project"}], "energy_above_that_mixture_meV_per_atom": -32}, "notes_on_the_results": {"notes": ["DFT reaches this structure both by itself and after a learned potential has taken the relaxation's first steps. No distortion of lower symmetry was looked for, except any that an order of spins or orbitals brings, so the crystal may be unstable against one.", "The strongest bonds, judged by their lengths, form separate FeCl₄ and PCl₄ groups, and the shortest contact between those is Cl–Cl at 3.26 Å.", "The PCl₅ in the mixture lies 8 meV per atom below a measured form, which is in space group P4/n (COD 1538496).", "Another structure of this formula, one from the Materials Project in space group Pbcm too, is level with the crystal, and has nearly the same volume.", "Occupations of the d shells' natural orbitals, out of 1 for each spin, with U = 2.5 eV on Fe: Fe, majority 1.00 × 4, 0.99 and minority 0.25, 0.24 × 2, 0.13, 0.12.", "The band gap is indirect, from Γ to the zone-boundary point k = (0.5, 0, 0). The least direct gap lies at Γ. Here k is in the reciprocal axes of the conventional cell."]}, "run_times": {"relaxation_and_ground_state": ["The learned potential PET-OMat, first guess at the structure, which DFT may not use (40 atoms): 13 s on 4 vCPUs (Intel Xeon).", "r²SCAN+U+rVV10 single point, 25 runs (spin-polarised): from 14 s (40 atoms, 12 k-points, light settings) to 70 s (80 atoms, 6 k-points, light settings) on 16 vCPUs, summing to 14 min.", "r²SCAN+U+rVV10 single point (40 atoms, 8 k-points, light settings): 21 s on 4 vCPUs (AMD EPYC).", "r²SCAN+U+rVV10 relaxation, 5 runs (40 atoms, spin-polarised): from 22 s (6 k-points, 5 steps) to 1.9 min (8 k-points, 10 steps) on 16 vCPUs, summing to 4.8 min.", "r²SCAN+U+rVV10 single point with band energies, 2 runs (40 atoms, 32 k-points, spin-polarised): 2.7 min (bands at 72 k-points) and 3.3 min (bands at 38 k-points) on 16 vCPUs.", "Together these used 6.6 vCPU-hours."]}}